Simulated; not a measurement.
{"formula": "FeZn15", "space_group": "P-6m2", "property": "electric field gradients and quadrupole couplings", "method": {"name": "r²SCAN", "program": "dft", "known_error": "In our tests on 74 crystals, none a known magnet or with a U, 83 quadrupole couplings lay typically 10% from the measured ones, but small ones can be far off, and in four salts with nearly degenerate d orbitals Fe's Mössbauer splittings were mostly 1.6 to 3 times too large."}, "notes": ["The gradients are for atoms at rest. Vzz is the tensor's principal value of largest size. A coupling is the size of eQVzz/h, for the isotope's tabulated quadrupole moment Q (Stone, IAEA, INDC(NDS)-0833, 2021). A site's number counts its element's sites in the structure's order.", "The gradients are those of the magnetic state, whose order, uneven filling of the orbitals or slight distortion can give a site a gradient or an asymmetry that the structure's symmetry forbids. Where it makes a site's atoms differ, the largest is given. An NQR line leaves out the hyperfine field of that order, which would split it.", "The remaining notes are on the crystal's structure and ground state.", "r²SCAN puts the magnetic metals Cr, Fe and Co too low in energy beside many of their compounds, so one that has been made can seem unstable, most of all where that element is among its competing phases.", "r²SCAN can give a metal moments that are too large, or that the real one lacks, and can choose the wrong order."], "caution": "Some of these results are doubtful; see the notes after them.", "structure": {"cell": {"a": 5.451, "c": 8.604}, "sites": [["Fe", "1a", 0, 0, 0], ["Zn", "1b", 0, 0, 0.5], ["Zn", "2h", "1/3", "2/3", 0.2534], ["Zn", "3j", 0.4994, 0.5006, 0], ["Zn", "3k", 0.5014, 0.4986, 0.5], ["Zn", "6n", 0.8361, 0.1639, 0.2467]], "relaxed_in": "r²SCAN", "starting_structure": "a calculated one from the Alexandria database"}, "values": {"sites": {"Fe": {"Vzz_1e21_V_per_m2": -1.36, "asymmetry": 0.0}, "Zn1": {"Vzz_1e21_V_per_m2": -0.75, "asymmetry": 0.0, "Vzz_axis": "along c", "isotope": "67Zn", "quadrupole_coupling_size_MHz": 2.22, "highest_NQR_line_MHz": 0.666}, "Zn2": {"Vzz_1e21_V_per_m2": -0.52, "asymmetry": 0.0, "Vzz_axis": "along c", "isotope": "67Zn", "quadrupole_coupling_size_MHz": 1.53, "highest_NQR_line_MHz": 0.458}, "Zn3": {"Vzz_1e21_V_per_m2": -3.76, "asymmetry": 0.08, "Vzz_axis": "at right angles to c (towards a neighbouring Fe)", "isotope": "67Zn", "quadrupole_coupling_size_MHz": 11.1, "highest_NQR_line_MHz": 3.32}, "Zn4": {"Vzz_1e21_V_per_m2": -1.27, "asymmetry": 0.24, "Vzz_axis": "along c", "isotope": "67Zn", "quadrupole_coupling_size_MHz": 3.76, "highest_NQR_line_MHz": 1.12}, "Zn5": {"Vzz_1e21_V_per_m2": -2.32, "asymmetry": 0.25, "Vzz_axis": "towards a neighbouring Fe", "isotope": "67Zn", "quadrupole_coupling_size_MHz": 6.85, "highest_NQR_line_MHz": 2.03}}}, "ground_state": {"method": "r²SCAN", "program": "dft", "energy_above_hull_meV_per_atom": 20, "magnetic_order": "antiferromagnetic"}, "notes_on_the_results": {"notes": ["At Zn1, a coarser mesh of k-points changes the gradient by 7%.", "At Zn2, a coarser mesh of k-points changes the gradient by 11%.", "At Zn3, a coarser mesh of k-points changes the gradient by 6%.", "At Zn4, a coarser mesh of k-points changes the gradient by 7%.", "At Fe, a coarser mesh of k-points may change the gradient by up to a quarter, or by 0.04 × 10²¹ V/m² where it is small."]}, "run_times": {"this_property": ["r²SCAN single point with electric field gradients, 2 runs (32 atoms, spin-polarised): 70 s (192 k-points) and 79 s (300 k-points) on 16 vCPUs (AMD EPYC)."]}}